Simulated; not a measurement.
{"formula": "Be2SnGeP4", "space_group": "I-4", "property": "surface energy and band edges", "of": {"face": "(1 0 1)", "terminations": ["half a plane of Be, with P at 0.44 Å beneath it as cut", "half a plane of Be, with P at 0.69 Å beneath it as cut"]}, "method": {"name": "r²SCAN on a slab, with HSE06 for the band edges that are marked so", "program": "dft", "known_error": "We haven't tested such a face's values against measurement."}, "notes": ["The surface stress is rough: in our test on one face of a metal, it went from 0.8 to 1.9 N/m with the mesh and the thickness.", "The cut leaves half of one plane on each side, and a face that ends in a whole plane can have very different values.", "The cut breaks 9.5 Be–P (2.18 to 2.20 Å) and 3.2 Sn–P (2.49 Å) bonds per nm², for the two new faces together.", "The slab's two sides differ, so its energy and stress are their means, and any pair of numbers is in the order of the terminations.", "The slab is bare and stoichiometric. A learned potential (PET-OMat) chose its cut and starting positions, from which r²SCAN relaxed it, with its middle held. A reconstruction may have been missed.", "The values leave out spin–orbit coupling.", "The remaining notes are on the crystal's structure and ground state.", "The gap in r²SCAN is typically 20 to 30% too narrow, by our tests."], "caution": "Some of these results are doubtful; see the notes after them.", "values": {"mean_surface_energy_J_per_m2": 1.2, "ionisation_energy_eV": null, "electron_affinity_eV": null, "mean_tensile_surface_stress_averaged_over_directions_N_per_m": 1.2, "outer_atoms_move_out_from_slab_middle_A": [{"Be": -0.93}, {"Be": -0.81}]}, "structure": {"cell": {"a": 5.298, "c": 10.646}, "sites": [["Be", "2a", 0, 0, 0], ["Be", "2c", 0, 0.5, 0.25], ["Sn", "2b", 0, 0, 0.5], ["Ge", "2d", 0, 0.5, 0.75], ["P", "8g", 0.2121, 0.235, 0.1302]], "relaxed_in": "r²SCAN", "starting_structure": "a calculated one from the Open Quantum Materials Database", "slab": {"atoms": 80, "thickness_A": 23.7, "surface_cell": {"a": 6.51, "b": 9.92, "gamma": 102.8}}}, "ground_state": {"method": "r²SCAN", "program": "dft", "energy_above_hull_meV_per_atom": 15, "magnetic_order": "none"}, "notes_on_the_results": {"notes": ["Once relaxed, the slab seems to have an electric field inside, which tilts its levels from one face to the other. So its levels are unreliable, and aren't given as values.", "Relaxing forms new P–P bonds of 2.23 Å.", "It moves P atoms by up to 1.2 Å, so the values are of a face that has rearranged, and may no longer end as it was cut.", "The slab has no gap, because its faces have states of their own or charge passes between them. Moments or a larger reconstruction could open a gap and lower the energy.", "Another cut of this face gives 1.31 J/m², as the mean of its two sides.", "Another cut of this face gives 1.17 J/m², as the mean of its two sides."]}, "run_times": {"this_property": ["The learned potential PET-OMat, first guess at the structure, which DFT may not use (8 atoms): 9 s on 4 vCPUs (Intel Xeon).", "The learned potential PET-OMat, screening and relaxations of candidate slabs, 3 runs (at most 128 atoms): from 60 s (1 face) to 4.5 min (14 faces) on 16 vCPUs, summing to 6.8 min.", "r²SCAN single point, 35 runs: from 11 s (16 atoms, 72 k-points) to 4.8 min (80 atoms, 54 k-points, cell with vacuum) on 16 vCPUs, summing to 39 min.", "r²SCAN single point, 8 runs: from 10 s (8 atoms, 112 k-points) to 2.0 min (48 atoms, 18 k-points, cell with vacuum) on 4 vCPUs, summing to 4.9 min.", "r²SCAN relaxation in a fixed cell (24 atoms, 9 k-points, cell with vacuum, 5 steps): 38 s on 4 vCPUs (Intel Xeon 6975P-C).", "r²SCAN relaxation in a fixed cell, 12 runs (cell with vacuum): from 21 s (24 atoms, 12 k-points, 6 steps) to 3.0 min (80 atoms, 24 k-points, 6 steps) on 16 vCPUs (AMD EPYC), summing to 15 min.", "r²SCAN relaxation in a fixed cell (48 atoms, 8 k-points, cell with vacuum, 10 steps): 6 s on one H100 GPU.", "r²SCAN single point with band energies, 4 runs (cell with vacuum): from 82 s (40 atoms, 25 k-points, bands at 20 k-points) to 3.6 min (64 atoms, 18 k-points, bands at 22 k-points) on 16 vCPUs (AMD EPYC), summing to 9.0 min.", "r²SCAN single point with band energies, 2 runs (8 atoms, bands at 1 k-point): 8 s (5×5×5 k-mesh) and 8 s (4×4×4 k-mesh) on 4 vCPUs (AMD EPYC).", "HSE06 single point with band energies, 2 runs (8 atoms, 5×5×5 k-mesh): 11 s (bands at 1 k-point) and 20 s (bands at 3 k-points) on 16 vCPUs (AMD EPYC).", "HSE06 single point, 6 runs (cell with vacuum): from 3.3 min (24 atoms, 9 k-points) to 34 min (48 atoms, 12 k-points) on 16 vCPUs (AMD EPYC), summing to 82 min.", "Together these used 41 vCPU-hours and 6 s of an H100.", "These runs were for 7 cuts of its faces together."]}}